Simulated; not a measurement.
{"formula": "Al2SiTe", "space_group": "I-42d", "property": "point defect", "of": {"defect": "interstitial H"}, "method": {"name": "DD-RSH-CAM supercell at one k-point, with the atoms held where r²SCAN+rVV10 left them after a search in PBEsol, and corrected for its size", "program": "VASP 6.6.1, with our DFT code for the band gap and the permittivities, and pydefect 0.10.1 for the correction", "known_error": "Hydrogen's levels were 0.13 eV from measured ones on average in eight semiconductors."}, "notes": ["Charges from +1 to −1 were calculated, in a supercell of 48 atoms whose images lie 11.1 Å apart. There, at one mean-value k-point, away from Γ, VASP relaxed eleven defect structures with PBEsol, and then, with r²SCAN+rVV10, the best at each charge that the defect held. A relaxation stops, often at its first step in the second functional, once it is predicted to gain under 4 meV more in the first or 8 meV in the second, and that gain is counted. One that runs out of steps may have up to 50 meV left. The size correction (after Kumagai and Oba) uses a static permittivity of 11.5 to 12.1 by axis.", "Only its likeliest places were calculated, so a lower one may have been missed. Only the nearest neighbours are listed, so longer bonds may be left out.", "The remaining notes are on the crystal's structure and ground state.", "The gap in r²SCAN+rVV10 is typically 20 to 30% too narrow, by our tests.", "With spin–orbit coupling a gap in r²SCAN+rVV10 is usually too narrow, so it needn't be nearer the real one than the gap without."], "values": {"host_band_gap_eV": 1.65, "stable_charges": [1, -1], "transition_levels": [{"charges": "+1/-1", "above_valence_band_eV": 0.87, "below_conduction_band_eV": 0.78}]}, "structure": {"cell": {"a": 5.941, "c": 11.883}, "sites": [["Al", "8d", 0.2047, 0.25, 0.125], ["Si", "4a", 0, 0, 0], ["Te", "4b", 0, 0, 0.5]], "relaxed_in": "r²SCAN+rVV10", "starting_structure": "a calculated one from the Alexandria database"}, "ground_state": {"method": "r²SCAN+rVV10", "program": "our DFT code", "energy_above_hull_meV_per_atom": 41, "magnetic_order": "none"}, "notes_on_the_results": {"notes": ["VASP then ran DD-RSH-CAM on two of the defect's structures and on the perfect cell, with the atoms held. Those are the states that were stable in r²SCAN or might become so, and the hybrid hasn't tested any other charge. The valence-band top is the perfect cell's highest level, moved by r²SCAN's step from its k-point to the true top, and the gap of 1.6 eV is DD-RSH-CAM's by our DFT code. These values leave out spin–orbit coupling, which narrows the ground state's gap by 0.12 eV. DD-RSH-CAM's share of exact exchange falls from 100% at short range to 10% at long range, which is the inverse of the crystal's electronic permittivity, and is half way between at 0.4 Å.", "As the Fermi level rises through the gap, the defect's charge goes from +1 to −1. (+1/−1) lies 0.87 eV above the valence-band top and 0.78 eV below the conduction-band bottom. It takes more than one electron at once (negative U), and there the charge 0 lies 0.75 eV higher by a hydrogen-like estimate.", "Counting from the valence-band top, the study from r²SCAN+rVV10's energies, in HSE06's gap of 1.6 eV, has (+1/−1) at 0.77 eV. That puts (+1/−1) 0.82 eV below HSE06's conduction-band bottom.", "At a charge of +1, it has 1 Si at 1.54 Å and 1 Al at 1.76 Å. At a charge of −1, it has 2 Al at 1.76 Å."]}, "run_times": {"this_property": ["Our DFT code, r²SCAN DFPT permittivity and Born charges with their ground state (8 atoms, 147 k-points, 8×8×8 k-mesh for the density and further k-points of its own for the field's response): 3.1 min on 4 vCPUs (AMD EPYC 7R32).", "Our DFT code, RPA@r²SCAN dielectric matrix at one q-point with its ground state (8 atoms, 4 k-points, 875 empty bands, 150 eV screening cutoff): 17 s on 16 vCPUs (AMD EPYC).", "Our DFT code, DD-RSH-CAM single point (8 atoms, 75 k-points): 36 s on 16 vCPUs (AMD EPYC).", "Our DFT code, DD-RSH-CAM's screened stand-in single point with band energies (8 atoms, 75 k-points, bands at 3 k-points): 67 s on 16 vCPUs (AMD EPYC).", "Our DFT code, r²SCAN single point, 2 runs (8 atoms): 4 s (75 k-points) and 9 s (200 k-points) on 4 vCPUs.", "Our DFT code, r²SCAN single point with band energies, 3 runs (8 atoms, 75 k-points): from 5 s (bands at 6 k-points) to 8 s (bands at 22 k-points) on 4 vCPUs, summing to 20 s.", "Our DFT code, HSE06 single point with band energies (8 atoms, 75 k-points, bands at 3 k-points): 58 s on 16 vCPUs (AMD EPYC).", "Our DFT code, r²SCAN single point with band energies (8 atoms, 5×5×5 k-mesh, bands at 4 k-points): 7 s on 4 vCPUs (AMD EPYC).", "Our DFT code, r²SCAN DFPT Γ-point phonons, permittivity and Born charges with their ground state (8 atoms, 147 k-points, 8×8×8 k-mesh for the density and further k-points of its own for the field's response): 28 s on 16 vCPUs (AMD EPYC).", "pydefect, finite-size charge corrections, 13 runs: 2 to 3 s each on 4 vCPUs, summing to 29 s.", "Its runs, timed or not, include those on the perfect crystal, and the semilocal search for the defect's structures."]}}